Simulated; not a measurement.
{"fragment": "CH3CHCHCH2", "formula": "C4H7", "face": "Ru(0001)", "about": "Part of a network of reactions for the thermal atomic layer deposition of Ru on itself. The slab was cut from the crystal at rev-vdW-DF2's lattice (a = 2.711, c = 4.276 Å), and is 6.4 Å thick, with its lowest 50% of atoms held. In rev-vdW-DF2's tests of this slab with Cl, CO and an adatom, a finer k-mesh than the energies' moved an energy of adsorption by up to 0.01 eV (0.5%), a wider cell (where the site was the same) by 0.01 eV (0.6%), and more held layers by 0.07 eV (3.3%), where the percentages are of those energies' mean size.", "method": "Plane-wave PAW DFT. rev-vdW-DF2 made the structures and vibrations, from starts that learned potentials proposed, and r²SCAN+rVV10, optB88-vdW and RPBE are single points on those structures. optB88-vdW is close kin to rev-vdW-DF2, so their agreement shows little, and RPBE has no dispersion, so it binds large fragments too weakly. A star marks what is adsorbed. Each fragment is alone in its cell on a clean face, where a film that grows is crowded and rough. Energies are electronic, with no zero-point energy unless they say so. The slab is Ru64, with its lowest 32 atoms held, in a cell of 1.02 nm² by 22.5 Å, with a dipole correction. Its k-mesh is 2×2 shifted for structures and 3×3 shifted for energies, which are extrapolated from a Gaussian smearing of 0.2 eV. Each energy had a search for lower electronic states. rev-vdW-DF2's also tested for a magnet, and the other methods have spin only where it found one. Free molecules and solids were relaxed in rev-vdW-DF2 too, in cells and meshes of their own, and each method has one cutoff for them and the slab. Atoms count as bonded within 1.22 times the sum of their covalent radii plus 0.1 Å, and hollows of different stacking aren't told apart. Wavenumbers are with the slab held still, so by the reduced mass the stretch of a bond to one of its atoms is too low, by up to about half where that atom is much the lighter.", "search": "The learned potential PET-MAD relaxed 112 starts, which were made by docking it at random sites. It then tried 64 changes to the lowest. Another learned potential relaxed 144 more starts. DFT relaxed 5 of the proposed structures.", "known_errors": ["Against 9 binding energies of H, O and small molecules on Ru, Rh and Ir, derived from measurements, the mean absolute error was 0.33 eV (29% of the mean size) in rev-vdW-DF2, 0.49 (43%) in r²SCAN+rVV10, 0.33 (29%) in optB88-vdW and 0.29 (25%) in RPBE. In rev-vdW-DF2, all of them were too strong. RPBE's error is mostly that of NH₃ and two alkanes, which it binds too weakly or not at all. In rev-vdW-DF2, 7 differences between them of over 0.2 eV (0.61 on average) were 25% off, and 100% had the right sign. So rev-vdW-DF2 missed our pass mark (0.2 eV and 25%, with differences under 50% off and 85% right in sign). Trends between faces are barely tested. No measured case had a halogen, a precursor or a large ligand, or was on Mo or a compound.", "A random 75 early fragments were searched again, about three times as hard and from another seed. In rev-vdW-DF2 that found a state over 0.1 eV lower (3% of a mean formation energy) in 6 of them, by at most 0.8 eV. The larger ones among them had had about 50 to 65 starts on PET-MAD, where later ones have 112."], "formation_energy_eV": {"reaction": "4 CH4(g) → CH3CHCHCH2* + 4.5 H2(g)", "rev-vdW-DF2": 2.1, "r²SCAN+rVV10": 2.27, "optB88-vdW": 2.17, "RPBE": 3.79, "range": "1.69 eV, 65% of their mean size (0.17 eV without RPBE)", "signs": "agree"}, "in_rev-vdW-DF2": {"bonded": "C to 1 Ru (×2); C to 2 Ru", "bonds_to_the_slab_Å": {"C1–Ru(s)": [2.15], "C4–Ru(s)": [2.49, 2.53], "C6–Ru(s)": [2.17]}, "own_bonds_Å": {"C1–C4": 1.44, "C4–C6": 1.44, "C6–C8": 1.51}, "bader_charge_e": -0.28, "bader_charges_e": {"C1": -0.14, "C4": -0.15, "C6": -0.1, "C8": 0.02}, "work_function_eV": {"clean": 5.3, "with_it": 4.55}, "d_band_centre_of_the_bonded_atoms_when_clean_eV": -1.46, "largest_move_of_a_slab_atom_Å": 0.06, "wavenumbers_cm-1": "60 88 113 192 254 272 303 396 467 489 664 813 848 895 953 983 999 1053 1119 1163 1232 1339 1369 1377 1411 1430 2623 2762 2903 2969 2982 2983 3058", "poses_and_their_eV_above_it_on_the_structures_mesh": [["C to 1 Ru (×2); C to 2 Ru", 0.0], ["C to 1 Ru (×3)", 0.04], ["C to 2 Ru; C to 1 Ru (×2)", 0.07], ["C to 2 Ru; C to 1 Ru (×2)", 0.16]], "structure_Å": "C1 0.00 0.00 2.18; H2 0.87 -0.46 2.66; H3 -0.96 -0.39 2.54; C4 0.06 1.43 1.99; H5 -0.93 1.97 2.06; C6 1.22 2.26 2.21; H7 2.08 1.72 2.63; C8 1.02 3.63 2.82; H9 1.93 4.25 2.74; H10 0.74 3.56 3.88; H11 0.19 4.19 2.32; Ru(s) 0.06 -0.18 0.04; Ru(s) 1.42 2.20 0.05"}, "run_times": ["a search for a fragment's poses with the learned potential PET-MAD (75 atoms): 576 s on 16 vCPUs (AMD EPYC).", "relaxations with a learned potential, and not DFT (75 atoms): 10 s on one shared H100.", "rev-vdW-DF2 relaxation of a slab, 6 runs (64 to 75 atoms): 29 to 242 s each on 16 vCPUs (AMD EPYC).", "rev-vdW-DF2 single point on a slab, with a search for lower electronic states, 3 runs (64 to 75 atoms): 16 to 380 s each on 16 vCPUs (AMD EPYC).", "r²SCAN+rVV10 single point on a slab, with a search for lower electronic states, 2 runs (64 to 75 atoms): 130 to 188 s each on 16 vCPUs (AMD EPYC).", "optB88-vdW single point on a slab, with a search for lower electronic states, 2 runs (64 to 75 atoms): 32 to 72 s each on 16 vCPUs (AMD EPYC).", "RPBE single point on a slab, with a search for lower electronic states, 2 runs (64 to 75 atoms): 24 to 51 s each on 16 vCPUs (AMD EPYC).", "rev-vdW-DF2 force constants of an adsorbate by finite differences in the DFT code, 2 runs (75 atoms): 552 to 719 s each on 16 vCPUs (AMD EPYC)."]}